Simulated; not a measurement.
{"material": "amorphous SiO₂/largely crystalline HfO₂ with an oxide layer of 50% Tc and 50% Y, at 3.6×10¹⁴ cations/cm²", "family": "thinner and thicker dipole layers between amorphous silica and largely crystalline hafnia", "design": {"dopant": "Tc", "codopant": "Y", "share": 50, "cations": 4}, "added_cations_1e14_per_cm2": {"Tc": 1.81, "Y": 1.81}, "method": "Learned potentials made this structure. NEP89 quenched the two films, and PET-MAD relaxed them, and then, with every mass set to 25 u, melted the middle of the stack at 5000 K, held it at 3200 K for 4.5 ps, cooled it to 1400 K in 9 ps and then to 100 K, and relaxed it. r²SCAN at 500 eV (PAW, Γ point, dipole correction) then relaxed it for up to 12 steps, towards 0.12 eV/Å. Atoms tagged 0 stayed where the potentials put them, and those tagged 2 moved as one body. The undoped stacks' and crystalline oxides' values were calculated beforehand in the DFT code, with the same PAW files. A threshold shift is the vacuum step of a blank, which is the same stack with a layer of HfO₂, less this stack's. In trials with Tc alone, at eight cations a cell, no chain of bonds joined the silica to the hafnia in 8 of 11 cells. The shift of such a cell is that of two separate faces with the oxide between them, and not of a bonded gate stack. The blank's layer has as many cations as this one. What HSE06 adds to the blank is taken from a blank with eight. No cell was tested for whether bonds still join the silica to the hafnia.", "check_against_measurements": "At this dose the method failed its check. With La, Al and Y, mean shifts from the blank were 0.165 V off, where predicting no shift gives 0.166, though the three came out in the measured order. From the stack with no layer, which wasn't the check's zero, they were 0.05 V off. The measured values were interpolated or scaled from other doses, and the other elements and quantities are unchecked at this one. No measured shift was compared for Tc. Measured with Y alone, in other stacks: −0.14 V for 0.1 nm of its oxide, and −0.22 V for 0.7 nm (Zheng et al., IEEE Transactions on Electron Devices, 2022).", "limits": "There is no silicon channel, gate metal or fixed charge, and the layer was put at the interface by hand. The potentials have no explicit long-range electrostatics. PET-MAD's energies favour large dipoles more than r²SCAN's do, so it probably exaggerates differences between layers. The slab's free faces can set its gap. The melt's height is fixed by an assumed volume for each oxide, which the added thickness mostly repeats.", "note": "This is one small glass. Its step scatters from glass to glass by 0.6 to 1.2 V, depending on the layer, so only the mean of many is a prediction. A state's shares are as the DFT code divides it among the atoms, and another division would give other shares.", "zero_of_the_shifts": "The blank only adds HfO₂ to HfO₂, which should shift nothing, yet its vacuum step lies 0.21 ± 0.05 V from that of the stack with no layer, for an unknown cause. So the zero of these shifts is unsure by about that much, and those from the blank were mostly more negative than the measured ones.", "threshold_shift_of_all_cells_V": {"mean": -0.266, "standard_error": 0.083, "cells": 114, "mean_from_the_stack_with_no_layer": -0.044}, "r2SCAN": {"vacuum_step_hafnia_less_silica_eV": -1.715, "slab_gap_eV": 0.924, "highest_filled_state_shares": {"O": 0.95, "Si": 0.01, "Hf": 0.03, "Y": 0.01, "Tc": 0.0}, "lowest_empty_state_shares": {"O": 0.47, "Si": 0.0, "Hf": 0.02, "Y": 0.01, "Tc": 0.5}, "threshold_shift_V": 1.029, "largest_force_left_eV_per_angstrom": 0.117, "dopants": {"Tc": {"effective_coordination_number": 4.25, "oxygen_bond_angstrom": 1.765, "share_of_its_oxygens_on_Si": 0.2, "share_of_its_oxygens_on_Hf": 0.6}, "Y": {"effective_coordination_number": 4.26, "oxygen_bond_angstrom": 2.19, "share_of_its_oxygens_on_Si": 0.4, "share_of_its_oxygens_on_Hf": 0.8}}, "Si_O_Si_bridges": 44, "oxygens_on_one_Si": 8, "O_O_bonds": 0}, "structure_from_the_learned_potentials": {"cell_angstrom": [10.5, 10.5, 29.0], "elements": "O O O Si O Si Si Si O O O O O O Si O Si Si O O O O O O Si O Si O O Si Si Si O Si O O O Si Si O O O O O O O O Si O O O Si O Si O O O O O O Si O Si O Si O Si O Si O Si O O O O O O O Hf O O O O O O Hf Hf Hf O Hf O Hf O O Hf O O O O O O O O O O Hf O O Hf O O O O Hf O Hf Hf O O O O Hf O Hf O O Hf O O O Hf Hf O O Hf Hf Hf Hf O Hf Hf O O Hf Y O O Tc O O O Tc O O O Y O O", "tags": "10100011111111100111100011000101010111110011101110101110000000100111000011211211212212221111122212121121122211221111222221211221111121222221222111111111111111", "positions_angstrom": [[5.299, 7.92, 11.527], [4.009, 0.845, 5.879], [9.677, 0.046, 11.636], [4.506, 9.771, 5.994], [3.148, 3.468, 6.346], [2.521, 4.906, 6.942], [3.318, 4.955, 9.912], [8.859, 3.006, 9.353], [4.748, 10.383, 12.364], [9.892, 5.824, 11.303], [7.831, 1.827, 12.071], [2.406, 8.322, 14.744], [1.987, 5.594, 10.574], [8.944, 7.953, 12.412], [3.19, 0.222, 12.005], [4.399, 2.02, 8.239], [7.486, 9.611, 6.185], [4.083, 2.013, 9.851], [2.671, 1.271, 13.114], [3.153, 0.825, 10.489], [7.211, 9.731, 11.98], [7.993, 0.663, 6.044], [10.472, 0.589, 6.428], [8.596, 8.468, 5.771], [5.723, 9.488, 11.464], [7.259, 6.319, 11.002], [9.773, 7.464, 6.326], [3.448, 8.718, 5.282], [9.188, 4.302, 8.456], [2.926, 1.691, 14.652], [3.411, 1.947, 6.941], [8.55, 6.431, 12.009], [0.634, 7.739, 5.437], [9.459, 1.646, 11.842], [2.069, 1.305, 7.599], [2.396, 9.33, 12.113], [1.268, 7.082, 12.66], [8.685, 9.293, 11.535], [0.857, 6.574, 11.184], [7.459, 3.42, 10.055], [2.666, 6.396, 6.234], [0.243, 10.16, 8.824], [8.808, 8.795, 9.979], [3.306, 3.381, 10.229], [10.269, 2.156, 13.084], [9.349, 5.873, 6.254], [5.721, 9.866, 9.883], [1.642, 8.522, 13.322], [0.741, 7.866, 10.205], [8.902, 1.745, 8.322], [5.502, 1.914, 10.595], [9.834, 4.478, 6.967], [4.7, 5.571, 10.502], [6.69, 2.726, 11.307], [9.859, 2.527, 10.528], [1.863, 9.152, 7.122], [10.144, 7.732, 7.903], [6.03, 9.548, 5.412], [9.42, 3.087, 6.162], [0.948, 4.583, 7.116], [9.185, 1.55, 6.722], [3.348, 5.159, 8.3], [5.765, 6.774, 10.47], [7.209, 9.273, 7.748], [2.166, 7.961, 6.008], [6.073, 3.531, 12.539], [10.239, 8.661, 9.222], [8.276, 5.673, 13.456], [1.078, 0.036, 7.484], [4.611, 9.432, 7.591], [5.838, 8.989, 8.546], [5.655, 7.423, 8.934], [6.316, 0.862, 20.043], [8.155, 3.566, 14.884], [1.712, 4.351, 23.665], [5.707, 2.729, 18.007], [5.839, 7.861, 20.136], [4.151, 0.842, 23.715], [10.107, 0.862, 18.21], [0.76, 2.65, 18.108], [1.747, 2.604, 21.709], [6.015, 4.802, 15.291], [1.711, 0.851, 23.662], [6.964, 7.845, 23.666], [0.607, 0.883, 20.077], [5.588, 4.345, 22.192], [0.34, 4.347, 22.19], [8.257, 6.094, 23.29], [10.256, 8.154, 16.407], [7.03, 2.681, 19.528], [8.198, 4.588, 19.43], [1.853, 6.167, 19.549], [2.582, 5.548, 17.565], [4.154, 4.344, 23.716], [5.588, 0.843, 22.193], [9.401, 0.846, 23.718], [8.823, 9.928, 18.759], [1.749, 9.595, 21.708], [3.055, 4.306, 19.712], [9.404, 4.346, 23.715], [10.315, 0.68, 16.234], [1.016, 9.665, 18.057], [9.72, 2.598, 21.9], [3.312, 3.246, 17.031], [3.133, 0.851, 19.313], [8.255, 9.593, 23.291], [9.725, 9.599, 21.902], [4.472, 2.593, 21.902], [6.867, 9.464, 19.354], [0.504, 4.269, 20.074], [6.998, 6.096, 21.706], [9.723, 6.096, 21.896], [2.844, 0.464, 15.731], [6.33, 2.802, 14.398], [0.566, 7.951, 20.076], [9.872, 4.261, 18.39], [8.254, 2.596, 23.293], [4.473, 9.592, 21.9], [7.0, 9.59, 21.709], [6.963, 4.348, 23.662], [1.713, 7.844, 23.659], [1.078, 9.493, 15.752], [1.749, 6.092, 21.703], [9.91, 8.088, 18.295], [8.047, 7.554, 18.806], [4.474, 6.093, 21.9], [0.337, 0.849, 22.192], [8.698, 2.336, 18.393], [3.011, 7.777, 19.387], [5.797, 9.768, 17.832], [2.201, 9.557, 19.666], [2.026, 2.486, 19.659], [9.405, 7.844, 23.712], [1.779, 2.808, 15.043], [0.34, 7.845, 22.187], [5.592, 7.843, 22.193], [3.004, 6.093, 23.288], [3.003, 2.595, 23.291], [4.153, 7.843, 23.716], [6.832, 6.171, 19.525], [3.005, 9.592, 23.29], [6.997, 2.594, 21.71], [6.96, 0.844, 23.662], [4.53, 4.366, 18.322], [4.98, 0.906, 16.763], [0.435, 9.485, 13.881], [7.198, 7.174, 15.287], [7.599, 5.554, 15.208], [2.815, 5.261, 14.914], [6.612, 1.19, 15.412], [8.464, 5.358, 16.687], [2.178, 4.417, 16.176], [5.637, 5.904, 17.988], [4.377, 2.374, 14.828], [0.158, 6.142, 18.376], [10.042, 2.497, 15.063], [5.736, 4.293, 20.071], [0.382, 4.47, 16.294]]}, "structure_after_r2SCAN": {"cell_angstrom": [10.5, 10.5, 29.0], "elements": "O O O Si O Si Si Si O O O O O O Si O Si Si O O O O O O Si O Si O O Si Si Si O Si O O O Si Si O O O O O O O O Si O O O Si O Si O O O O O O Si O Si O Si O Si O Si O Si O O O O O O O Hf O O O O O O Hf Hf Hf O Hf O Hf O O Hf O O O O O O O O O O Hf O O Hf O O O O Hf O Hf Hf O O O O Hf O Hf O O Hf O O O Hf Hf O O Hf Hf Hf Hf O Hf Hf O O Hf Y O O Tc O O O Tc O O O Y O O", "tags": "10100011111111100111100011000101010111110011101110101110000000100111000011211211212212221111122212121121122211221111222221211221111121222221222111111111111111", "positions_angstrom": [[5.34, 7.904, 11.526], [4.009, 0.845, 5.879], [9.606, 0.133, 11.658], [4.506, 9.771, 5.994], [3.148, 3.468, 6.346], [2.521, 4.906, 6.942], [3.35, 4.982, 9.911], [8.838, 3.009, 9.335], [4.742, 10.362, 12.346], [9.952, 5.87, 11.297], [7.798, 2.018, 12.229], [2.574, 8.524, 14.629], [2.058, 5.659, 10.609], [8.975, 8.009, 12.392], [3.217, 0.277, 11.963], [4.399, 2.02, 8.239], [7.486, 9.611, 6.185], [4.095, 2.052, 9.843], [2.796, 1.369, 13.082], [3.171, 0.858, 10.45], [7.202, 9.772, 11.984], [7.993, 0.663, 6.044], [10.472, 0.589, 6.428], [8.596, 8.468, 5.771], [5.726, 9.477, 11.453], [7.318, 6.352, 10.951], [9.773, 7.464, 6.326], [3.448, 8.718, 5.282], [9.188, 4.302, 8.456], [3.238, 1.866, 14.556], [3.411, 1.947, 6.941], [8.597, 6.489, 11.964], [0.634, 7.739, 5.437], [9.436, 1.721, 11.892], [2.069, 1.305, 7.599], [2.353, 9.434, 12.018], [1.291, 7.177, 12.664], [8.674, 9.342, 11.525], [0.908, 6.634, 11.186], [7.424, 3.418, 10.003], [2.666, 6.396, 6.234], [0.243, 10.16, 8.824], [8.813, 8.834, 9.979], [3.307, 3.409, 10.23], [10.356, 2.195, 13.069], [9.349, 5.873, 6.254], [5.728, 9.874, 9.88], [1.687, 8.635, 13.271], [0.767, 7.901, 10.189], [8.902, 1.745, 8.322], [5.486, 1.961, 10.657], [9.834, 4.478, 6.967], [4.758, 5.553, 10.478], [6.647, 2.864, 11.301], [9.791, 2.578, 10.561], [1.863, 9.152, 7.122], [10.144, 7.732, 7.903], [6.03, 9.548, 5.412], [9.42, 3.087, 6.162], [0.948, 4.583, 7.116], [9.185, 1.55, 6.722], [3.348, 5.159, 8.3], [5.803, 6.77, 10.453], [7.209, 9.273, 7.748], [2.166, 7.961, 6.008], [6.097, 3.773, 12.473], [10.24, 8.668, 9.214], [8.308, 5.729, 13.392], [1.078, 0.036, 7.484], [4.611, 9.432, 7.591], [5.838, 8.989, 8.546], [5.655, 7.423, 8.934], [6.712, 1.184, 19.988], [8.501, 3.712, 14.776], [2.136, 4.678, 23.588], [6.107, 2.995, 17.935], [6.222, 8.171, 20.063], [4.575, 1.169, 23.638], [10.48, 1.178, 18.132], [1.141, 2.986, 17.994], [2.172, 2.931, 21.632], [6.296, 4.772, 15.34], [2.135, 1.178, 23.585], [7.388, 8.172, 23.589], [1.004, 1.208, 19.99], [6.013, 4.672, 22.115], [0.765, 4.674, 22.113], [8.681, 6.421, 23.213], [10.566, 8.42, 16.385], [7.419, 2.993, 19.457], [8.596, 4.911, 19.402], [2.245, 6.49, 19.464], [2.927, 5.899, 17.38], [4.578, 4.671, 23.639], [6.013, 1.17, 22.116], [9.826, 1.174, 23.641], [9.202, 10.255, 18.707], [2.174, 9.922, 21.631], [3.448, 4.63, 19.525], [9.829, 4.673, 23.638], [10.64, 0.992, 16.16], [1.364, 9.98, 17.974], [10.144, 2.926, 21.823], [3.747, 3.576, 16.842], [3.501, 1.186, 19.198], [8.679, 9.92, 23.214], [10.149, 9.926, 21.825], [4.896, 2.92, 21.825], [7.251, 9.777, 19.3], [0.914, 4.579, 19.991], [7.423, 6.423, 21.63], [10.147, 6.423, 21.82], [3.094, 0.698, 15.692], [6.744, 2.85, 14.224], [0.97, 8.272, 20.007], [10.226, 4.585, 18.315], [8.678, 2.923, 23.216], [4.898, 9.92, 21.823], [7.424, 9.917, 21.632], [7.388, 4.675, 23.586], [2.137, 8.171, 23.582], [1.338, 9.759, 15.662], [2.174, 6.419, 21.626], [10.267, 8.407, 18.262], [8.415, 7.864, 18.742], [4.898, 6.42, 21.823], [0.762, 1.176, 22.115], [9.088, 2.661, 18.341], [3.378, 8.105, 19.267], [6.145, 10.071, 17.813], [2.572, 9.889, 19.572], [2.391, 2.822, 19.567], [9.829, 8.171, 23.635], [2.183, 3.09, 14.922], [0.765, 8.172, 22.11], [6.016, 8.17, 22.116], [3.429, 6.42, 23.211], [3.428, 2.922, 23.214], [4.578, 8.17, 23.639], [7.204, 6.485, 19.452], [3.429, 9.919, 23.213], [7.421, 2.921, 21.633], [7.385, 1.171, 23.586], [4.968, 4.638, 18.182], [5.314, 1.157, 16.69], [0.522, 9.62, 13.868], [7.445, 7.226, 15.281], [7.832, 5.604, 15.21], [3.194, 5.525, 14.738], [6.991, 1.375, 15.422], [8.792, 5.426, 16.664], [2.566, 4.742, 16.052], [6.037, 6.195, 17.886], [4.746, 2.409, 14.651], [0.553, 6.452, 18.308], [10.45, 2.799, 14.986], [6.117, 4.605, 19.976], [0.787, 4.813, 16.13]]}, "run_times": ["melt and quench of 2 cells with the learned potential PET-MAD, 64 runs (158 atoms): 2,080 to 5,128 s each on 4 vCPUs (AMD EPYC, Intel Xeon).", "r²SCAN relaxation, 128 runs (158 atoms): 125 to 677 s each on 16 vCPUs (AMD EPYC, Intel Xeon).", "HSE06 single point, 3 runs (158 atoms): 720 to 1,061 s each on 16 vCPUs (AMD EPYC)."]}